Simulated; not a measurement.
{"formula": "Ti6PtBi2", "space_group": "P-62m", "property": "magnetic ground state among collinear orders", "method": {"name": "r²SCAN", "program": "dft", "known_error": "On metals with no moment on V to Ni or in an f shell in our tests, it told rightly whether a magnet has a net moment or is an antiferromagnet in 4 of 7, gave moments to 7 of 18 that have no magnetic order, and made weak magnets' moments several times too large. Its competing phases and elements may have used any of our builds. Put on one zero, their energies agreed within 0.13 meV per atom in nine of ten, but about one magnetic run in fifty ended in another state."}, "notes": ["The moments are spins alone, and a site's is that within a sphere whose radius is about 0.4 of its atom's shortest bond.", "A label such as Ti1 counts that element's sites, in the structure's order.", "The values with spin–orbit coupling rest on a further run, with no atom moved and the spins started along c. All the others leave it out."], "caution": "Some of these results are doubtful; see the notes after them.", "values": {"magnetic_order": "antiferromagnetic", "kind_of_order_is_decided_in_this_method": true, "net_moment_μB_per_formula_unit": 0.0, "site_moments_μB": {"Ti1": [0.78, -0.78, 0.27, -0.27], "Pt": [0.04, -0.04]}, "with_spin_orbit": {"sizes_of_spin_moments_μB": {"Ti": {"from": 0.0, "to": 0.8}}}, "without_it_on_the_same_k_points": {"sizes_of_spin_moments_μB": {"Ti": {"from": 0.0, "to": 0.78}}}, "list_of_orders": [{"order": "the ground state's order (spins opposed in all of the Ti1–Ti1 pairs at 3.54 Å and 2/3 at 3.98 Å)", "energy_meV_per_magnetic_atom": -13.3}, {"order": "spins opposed in all of the Ti1–Ti1 pairs at 3.54 Å and none at 3.98 Å (0.3 μB on Ti)", "energy_meV_per_magnetic_atom": -2.6}, {"order": "no moments", "energy_meV_per_magnetic_atom": 0}]}, "structure": {"cell": {"a": 7.445, "c": 3.576}, "sites": [["Ti", "3f", 0.3897, 0, 0], ["Ti", "3g", 0.7551, 0, 0.5], ["Pt", "1a", 0, 0, 0], ["Bi", "2d", "1/3", "2/3", 0.5]], "relaxed_in": "r²SCAN", "starting_structure": "a calculated one from the Open Quantum Materials Database"}, "ground_state": {"method": "r²SCAN", "program": "dft", "energy_above_hull_meV_per_atom": 73}, "notes_on_the_results": {"notes": ["By their coarse meshes of k-points, the list's energies can be several meV off.", "Spins are opposed in all of the Ti1–Ti1 pairs at 3.58 Å and in all at 3.98 Å. Only some starts reach its moments, and DFT often gives such a metal moments that the real one lacks, so this one's may not be real.", "This is the lowest state found from ten collinear starts. The list's distances and energies, per magnetic atom, are from rougher runs with fewer k-points, on the structure relaxed from parallel spins. With the two compared states relaxed and with the full k-points, this state lies 20 meV per magnetic atom below the state without moments. The atoms that count as magnetic here are 1/3 of the Ti.", "In its magnetic order, a distortion strains the crystal by up to 0.6% and shifts atoms by up to 0.01 Å, which is averaged out in the structure that is given."]}}